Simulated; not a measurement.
{"formula": "Zr2VPtN", "space_group": "P4/mmm", "property": "magnetic ground state among collinear orders", "method": {"name": "r²SCAN", "program": "dft", "known_error": "On metals of V to Ni other than oxides and halides in our tests, it told rightly whether a magnet has a net moment or is an antiferromagnet in 82 of 96, made strong magnets' net moments 14% too large on average, and gave moments to 13 of 22 that have no magnetic order. Its competing phases and elements may have used any of our builds. Put on one zero, their energies agreed within 0.13 meV per atom in nine of ten, but about one magnetic run in fifty ended in another state."}, "notes": ["The moments are spins alone, and a site's is that within a sphere whose radius is about 0.4 of its atom's shortest bond.", "The values with spin–orbit coupling rest on a further run, with no atom moved and the spins started along c. All the others leave it out.", "Plain r²SCAN's moments in the antiferromagnetic metals that we tested were about right where the measured ones are large, but 1 to 2 μB too high where those are about 2 μB or less. Plain r²SCAN also gives moments, small or large, to many metals that have no magnetic order."], "caution": "Some of these results are doubtful; see the notes after them.", "values": {"magnetic_order": "antiferromagnetic", "kind_of_order_is_decided_in_this_method": true, "net_moment_μB_per_formula_unit": 0.0, "site_moments_μB": {"V": [1.44, -1.44], "Pt": [0.04, -0.04]}, "with_spin_orbit": {"sizes_of_spin_moments_μB": {"V": 1.44}}, "without_it_on_the_same_k_points": {"sizes_of_spin_moments_μB": {"V": 1.44}}, "list_of_orders": [{"order": "the ground state's order (spins opposed in all of the V–V pairs at 3.92 Å and none at 4.46 Å)", "energy_meV_per_magnetic_atom": -210}, {"order": "spins opposed in all of the V–V pairs at 3.92 Å and half at 4.46 Å", "energy_meV_per_magnetic_atom": -178}, {"order": "spins opposed in all of the V–V pairs at 3.92 Å and all at 4.46 Å", "energy_meV_per_magnetic_atom": -113}, {"order": "parallel spins (1.0 μB on V)", "energy_meV_per_magnetic_atom": 0}]}, "structure": {"cell": {"a": 4.445, "c": 3.95}, "sites": [["Zr", "2e", 0, 0.5, 0.5], ["V", "1a", 0, 0, 0], ["Pt", "1c", 0.5, 0.5, 0], ["N", "1b", 0, 0, 0.5]], "relaxed_in": "r²SCAN", "starting_structure": "a calculated one from the Alexandria database"}, "ground_state": {"method": "r²SCAN", "program": "dft", "energy_above_hull_meV_per_atom": 40}, "notes_on_the_results": {"notes": ["By their coarse meshes of k-points, the list's energies can be several meV off.", "Spins are opposed in all of the V–V pairs at 3.95 Å and in none at 4.45 Å. The spins form alternating (001) layers, 4.0 Å apart. The pairs that N bridges at over 140° are V–N–V at 3.95 Å (180°), all opposed.", "This is the lowest state found from seven collinear starts. The list's distances and energies, per V, are from rougher runs with fewer k-points, on the structure relaxed from parallel spins. With the two compared states relaxed and with the full k-points, this state lies 221 meV per V below parallel spins. The list leaves out further states, from +2.8 up.", "The ground state's bands, in r²SCAN, touch or overlap only slightly, and that functional can close a real gap."]}}